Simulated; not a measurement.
{"material": "amorphous Si₅₉Al₂₆Mg₁₅ oxide", "family": "silicate glasses and oxynitrides", "design": {"base": "Si", "second": "Al", "second_percent": 26, "third": "Mg", "third_percent": 15, "fourth": null, "fourth_percent": 0, "nitrogen": 0}, "nominal_atomic_percent": {"Al": 9.56, "Mg": 5.51, "O": 63.24, "Si": 21.69}, "method": "One cell of this glass, which learned potentials quenched from the melt and DFT then relaxed. One cell's values scatter about the glass's. Springs kept the hot anions from pairing. So fast a quench leaves more disorder than a real glass has, and the composition may really crystallise or unmix. VASP then calculated the cells in r²SCAN+rVV10 at one k-point, without spin. A cell counts as relaxed if no force is over 0.15 eV/Å. A learned potential proposes how the ions follow a strain or a field, and directions in which it slides are pinned. That can leave one cell's modulus a fifth too high. The moduli are Voigt's averages, an upper bound. Neighbours are counted within 1.32 times the cation's usual distance to its three nearest anions, and their means are over the cations. The mean bond length averages each kind of bond's median. The formation energy is from the elements' crystals and molecules, whose runs had their own cutoff and k-meshes, with no correction. The electrons' responses are plain r²SCAN's. The spectrum is of independent electrons on a finer mesh, with the empty bands raised by HSE06's shift. Tauc's line is fitted where α is 30,000 to 200,000 per cm, and no gap is given where it ends well below the cells' lowest transitions. The index is at 633 nm, from ε∞ in a finite field, with that spectrum's dispersion.", "check_against_measurements": {"summary": "Against measurements on dense films and bulk glasses of oxides and oxynitrides, this method's mean error, and its root-mean-square error in a change, were: density 1% low and 5% (45 cases); Young's modulus 18% low and 21% (29 cases); index 1% high and 3% (34 cases); dielectric constant κ 3% low and 37% (76 cases); Tauc gap 13% low and 23% (31 cases, and 1 with no value). Over amorphous materials of all sorts, they were 1% high and 2% for 50 bond lengths, and 1% high and 13% for 53 coordination numbers. No formation energy or thermal conductivity was compared.", "properties": {"density": {"bar": "met", "least_change_taken_as_resolved": "12%"}, "Young's modulus": {"bar": "missed, with an error in a change of 21% (23% among films), against a bar of 11% and 64% for predicting no change", "least_change_taken_as_resolved": "26%"}, "refractive index": {"bar": "missed, with an error in a change of 4.1% among films, against a bar of 3.5% and 19% for predicting no change", "least_change_taken_as_resolved": "7%"}, "dielectric constant κ": {"bar": "missed, with an error in a change of 37% (45% among films), against a bar of 15% and 90% for predicting no change", "least_change_taken_as_resolved": "57%"}, "Tauc gap": {"bar": "missed, with an error in a change of 23%, against a bar of 9% and 39% for predicting no change", "least_change_taken_as_resolved": "26%"}, "mean bond length": {"bar": "missed, with an error in a change of 2.7% among films, against a bar of 2% and 22% for predicting no change", "least_change_taken_as_resolved": "4%"}, "mean coordination number": {"bar": "missed, with an error in a change of 13% (15% among films), against a bar of 10% and 69% for predicting no change", "least_change_taken_as_resolved": "17%"}}}, "atoms_in_the_cell": {"Al": 10, "Mg": 6, "O": 65, "Si": 22}, "density_g_per_cm3": 2.423, "youngs_modulus_gpa": 78.013, "mean_coordination": 4.079, "mean_bond_length_angstrom": 1.72, "formation_energy_ev_per_atom": -3.008, "static_dielectric_constant": 5.475, "refractive_index": 1.521, "tauc_gap_ev": 6.079, "bulk_modulus_gpa": 43.652, "shear_modulus_gpa": 32.448, "electronic_dielectric_constant": 2.283, "hse06_gap_between_levels_at_gamma_ev": 4.672, "failures": [], "structure_from_the_learned_potential": {"cubic_cell_side_angstrom": 11.267, "positions_angstrom": {"Al": [[9.436, 5.49, 2.886], [1.459, 8.731, 1.36], [1.721, 1.49, 5.705], [5.035, 2.241, 4.615], [7.856, 10.983, 7.424], [1.204, 4.54, 5.024], [0.775, 4.671, 1.922], [8.553, 3.559, 8.56], [9.82, 0.54, 5.327], [7.95, 2.863, 3.795]], "Mg": [[10.312, 10.304, 8.24], [9.382, 8.91, 4.067], [10.188, 3.862, 0.08], [6.358, 3.813, 6.655], [2.746, 6.863, 6.206], [10.675, 7.32, 6.68]], "O": [[8.78, 4.509, 4.234], [4.017, 7.512, 7.334], [4.815, 1.538, 9.168], [7.04, 10.863, 5.936], [8.548, 3.986, 6.858], [10.248, 6.98, 3.434], [2.34, 9.457, 5.833], [6.803, 9.737, 3.459], [5.833, 5.567, 6.871], [3.005, 9.866, 1.256], [2.319, 0.983, 9.162], [3.199, 0.636, 5.459], [10.933, 6.72, 9.411], [1.242, 7.863, 11.171], [7.784, 2.497, 2.151], [7.135, 0.439, 8.796], [0.506, 5.331, 0.279], [1.574, 7.717, 2.73], [0.087, 9.166, 7.077], [9.138, 4.793, 9.737], [0.923, 6.778, 5.486], [6.857, 3.089, 8.626], [7.753, 11.253, 1.351], [1.804, 3.305, 1.868], [4.115, 10.545, 10.232], [3.709, 4.27, 8.289], [6.237, 6.844, 0.481], [5.623, 9.813, 1.042], [4.12, 8.041, 11.0], [8.245, 6.012, 1.792], [0.159, 8.9, 4.462], [5.819, 6.954, 9.178], [6.601, 3.051, 4.817], [10.565, 11.173, 9.884], [4.81, 9.804, 5.221], [8.647, 7.205, 10.701], [0.302, 2.349, 10.491], [10.335, 4.265, 2.007], [2.664, 3.348, 10.457], [1.982, 2.638, 6.984], [3.9, 10.715, 7.645], [0.662, 10.284, 1.582], [6.769, 1.867, 10.999], [2.245, 0.988, 0.38], [9.012, 7.973, 5.787], [4.31, 5.393, 10.672], [8.517, 9.417, 8.017], [10.946, 4.383, 5.863], [9.568, 2.262, 8.947], [9.447, 0.339, 7.005], [1.033, 5.438, 3.493], [0.467, 0.17, 5.601], [5.628, 0.725, 4.002], [8.906, 6.846, 7.992], [9.344, 1.865, 0.205], [6.583, 8.04, 6.981], [7.96, 8.627, 1.508], [4.549, 2.916, 6.236], [3.908, 2.85, 3.441], [2.209, 0.824, 2.877], [9.357, 10.786, 4.099], [9.38, 2.279, 4.917], [1.461, 2.759, 4.421], [2.687, 4.881, 5.939], [2.043, 5.826, 9.512]], "Si": [[1.889, 1.944, 10.408], [9.497, 3.822, 5.573], [4.283, 9.569, 0.21], [7.862, 1.527, 0.89], [2.428, 2.451, 3.059], [10.225, 1.405, 10.117], [9.335, 6.408, 9.505], [7.02, 9.913, 1.858], [0.911, 6.481, 10.465], [6.411, 1.713, 9.408], [0.563, 7.216, 3.89], [5.115, 6.805, 10.6], [3.19, 4.693, 9.743], [8.153, 8.103, 7.14], [3.796, 0.29, 9.012], [6.116, 10.63, 4.662], [3.618, 10.465, 6.061], [0.742, 9.755, 5.715], [1.949, 11.22, 1.551], [3.255, 3.635, 6.878], [5.484, 6.946, 7.544], [7.771, 7.159, 0.817]]}}, "structure_relaxed_by_dft": {"cubic_cell_side_angstrom": 11.242, "positions_angstrom": {"Al": [[9.423, 5.47, 2.876], [1.453, 8.713, 1.357], [1.707, 1.489, 5.7], [5.033, 2.24, 4.607], [7.832, 10.968, 7.408], [1.203, 4.551, 5.019], [0.773, 4.649, 1.912], [8.525, 3.564, 8.547], [9.802, 0.54, 5.311], [7.951, 2.859, 3.795]], "Mg": [[10.281, 10.274, 8.229], [9.37, 8.884, 4.049], [10.139, 3.863, 0.093], [6.343, 3.8, 6.646], [2.762, 6.86, 6.166], [10.658, 7.285, 6.674]], "O": [[8.759, 4.511, 4.231], [3.997, 7.517, 7.328], [4.788, 1.538, 9.142], [6.998, 10.879, 5.929], [8.518, 3.995, 6.85], [10.227, 6.961, 3.417], [2.33, 9.416, 5.826], [6.789, 9.716, 3.456], [5.8, 5.552, 6.847], [2.997, 9.84, 1.255], [2.294, 0.958, 9.139], [3.177, 0.625, 5.462], [10.918, 6.683, 9.36], [1.222, 7.851, 11.141], [7.756, 2.506, 2.153], [7.119, 0.445, 8.785], [0.478, 5.323, 0.28], [1.593, 7.706, 2.728], [0.074, 9.136, 7.065], [9.095, 4.793, 9.73], [0.93, 6.748, 5.471], [6.832, 3.091, 8.611], [7.744, 11.232, 1.345], [1.809, 3.294, 1.856], [4.116, 10.521, 10.216], [3.719, 4.259, 8.273], [6.25, 6.846, 0.468], [5.619, 9.786, 1.045], [4.112, 8.012, 10.977], [8.271, 5.979, 1.737], [0.159, 8.871, 4.449], [5.821, 6.947, 9.146], [6.605, 3.022, 4.824], [10.512, 11.139, 9.876], [4.793, 9.768, 5.203], [8.66, 7.241, 10.662], [0.294, 2.342, 10.47], [10.317, 4.224, 2.026], [2.665, 3.33, 10.434], [1.972, 2.632, 6.983], [3.904, 10.673, 7.634], [0.65, 10.261, 1.583], [6.724, 1.868, 10.986], [2.239, 0.982, 0.383], [9.007, 7.949, 5.762], [4.33, 5.368, 10.654], [8.483, 9.396, 7.991], [10.925, 4.392, 5.869], [9.55, 2.269, 8.913], [9.424, 0.334, 6.985], [1.03, 5.427, 3.478], [0.461, 0.163, 5.593], [5.589, 0.722, 3.975], [8.873, 6.826, 7.964], [9.304, 1.879, 0.196], [6.56, 8.023, 6.929], [7.967, 8.609, 1.521], [4.545, 2.892, 6.228], [3.903, 2.857, 3.448], [2.215, 0.823, 2.882], [9.334, 10.763, 4.081], [9.37, 2.282, 4.917], [1.456, 2.763, 4.421], [2.693, 4.87, 5.922], [2.056, 5.808, 9.504]], "Si": [[1.878, 1.934, 10.386], [9.478, 3.827, 5.574], [4.277, 9.54, 0.215], [7.832, 1.533, 0.89], [2.426, 2.451, 3.059], [10.192, 1.405, 10.091], [9.315, 6.401, 9.474], [7.016, 9.892, 1.857], [0.909, 6.465, 10.435], [6.381, 1.717, 9.392], [0.569, 7.197, 3.874], [5.119, 6.787, 10.572], [3.203, 4.672, 9.728], [8.128, 8.082, 7.105], [3.779, 0.28, 8.994], [6.089, 10.61, 4.647], [3.606, 10.428, 6.052], [0.735, 9.725, 5.706], [1.943, 11.195, 1.558], [3.254, 3.623, 6.868], [5.465, 6.938, 7.517], [7.784, 7.155, 0.801]]}}, "run_times": ["melt and quench on the learned potential PET-MAD-S 1.6 (with VASP's single points, to correct its pressure), 6 runs (98 to 103 atoms): 6,030 to 7,673 s each on 4 vCPUs (AMD EPYC).", "r²SCAN+rVV10 relaxation in VASP, 6 runs (98 to 103 atoms): 212 to 540 s each on 16 vCPUs (AMD EPYC, Intel Xeon).", "r²SCAN response to a field in VASP, 4 runs (101 to 103 atoms): 1,126 to 1,630 s each on 16 vCPUs (AMD EPYC).", "r²SCAN+rVV10 force constants in VASP, 4 runs (101 to 103 atoms): 408 to 841 s each on 16 vCPUs (AMD EPYC).", "r²SCAN+rVV10 elastic constants in VASP, 5 runs (98 to 103 atoms): 716 to 1,511 s each on 16 vCPUs (AMD EPYC).", "HSE06 levels in VASP, 4 runs (101 to 103 atoms): 93 to 188 s each on 16 vCPUs (AMD EPYC).", "r²SCAN optical spectrum in VASP, 4 runs (101 to 103 atoms): 401 to 629 s each on 16 vCPUs (AMD EPYC).", "r²SCAN response to a field in VASP (again, by damped steps, as the Born charges had missed their sum rule) (103 atoms): 2,940 s on 16 vCPUs (AMD EPYC).", "r²SCAN+rVV10 elastic constants in VASP, with no result: 584 s on 16 vCPUs (Intel Xeon)."]}